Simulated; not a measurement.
{"formula": "LaAu6Zn6", "space_group": "Immm", "property": "relaxed structure and formation energy", "method": {"name": "r²SCAN", "program": "dft", "known_error": "On alloys and other crystals with few anions or none in our tests, it missed measured formation enthalpies by 0.05 eV per atom and volumes by 1.5% on average. Its competing phases and elements may have used any of our builds. Put on one zero, their energies agreed within 0.13 meV per atom in nine of ten, but about one magnetic run in fifty ended in another state."}, "notes": ["A learned potential took the relaxation's first steps, and DFT finished it. No distortion of lower symmetry was looked for, except any that an order of spins or orbitals brings, so the crystal may be unstable against one.", "The values with spin–orbit coupling rest on a further run, with no atom moved. All the others leave it out.", "The hull is built from a list of measured and predicted phases of these elements, in the same method. Most of those were relaxed by a learned potential and then loosely by DFT, which in a few left the potential's cell as it was.", "In our tests the cohesive energies of 22 transition metals missed by 0.4 eV per atom on average, and a compound carries its elements' errors in proportion.", "The states at the Fermi level are averaged over about 0.1 eV.", "A label such as Au1 counts that element's sites, in the structure's order.", "The formation energy is relative to double hcp La, fcc Au and hcp Zn.", "Our list of phases has no other structure of this formula, so none was compared."], "values": {"formation_energy_eV_per_atom": -0.396, "energy_above_hull_meV_per_atom": 14, "cohesive_energy_eV_per_atom": 2.96, "band_gap_eV": 0.0, "states_at_fermi_level_per_eV_per_atom": 0.27, "unenhanced_sommerfeld_coefficient_mJ_per_K2_per_mol_of_atoms": 0.65, "density_g_per_cm3": 12.74, "volume_Å3_per_atom": 17.18, "magnetic_order": "none", "formation_energy_with_spin_orbit_eV_per_atom": -0.401, "band_gap_with_spin_orbit_eV": 0.0, "states_at_fermi_level_with_spin_orbit_per_eV_per_atom": 0.29, "dimensions_of_bonding": 3, "is_polar": false, "nearest_neighbours_Å": {"Zn–Zn": 2.59, "Au–Zn": 2.68, "La–Au": 3.07}, "neighbours": {"La": "8 Au (2 at 3.07, 4 at 3.13 and 2 at 3.30 Å) and 12 Zn (4 at 3.39 and 8 at 3.53 Å)", "Au1": "6 Zn (2 at 2.74 and 4 at 2.83 Å), 7 Au (1 at 2.89, 4 at 3.31 and 2 at 3.34 Å) and 1 La at 3.07 Å", "Au2": "6 Zn (2 at 2.75 and 4 at 2.76 Å), 7 Au (1 at 2.94, 2 at 3.01 and 4 at 3.31 Å) and 1 La at 3.30 Å", "Au3": "6 Zn (4 at 2.68 and 2 at 2.81 Å), 4 Au (2 at 3.01 and 2 at 3.34 Å) and 2 La at 3.13 Å", "Zn1": "4 Zn at 2.72 Å, 6 Au (2 at 2.74, 2 at 2.75 and 2 at 2.81 Å) and 2 La at 3.39 Å [distorted icosahedron]", "Zn2": "4 Zn (2 at 2.59 and 2 at 2.72 Å), 6 Au (2 at 2.68, 2 at 2.76 and 2 at 2.83 Å) and 2 La at 3.53 Å [icosahedron]"}, "lowest_mixture_of_other_formulas": [{"formula": "LaAu4Zn2", "space_group": "I4/mmm", "share_of_atoms": 0.385, "formation_energy_eV_per_atom": -0.572, "structure_is_by_analogy": true}, {"formula": "LaAu4Zn9", "space_group": "I4/mcm", "share_of_atoms": 0.308, "formation_energy_eV_per_atom": -0.386, "structure_is_by_analogy": true}, {"formula": "AuZn", "space_group": "P2_13", "share_of_atoms": 0.308, "formation_energy_eV_per_atom": -0.232, "structure_is_by_analogy": true}], "energy_above_that_mixture_meV_per_atom": 14}, "structure": {"cell": {"a": 5.18, "b": 9.033, "c": 9.547}, "sites": [["La", "2a", 0, 0, 0], ["Au", "4g", 0, 0.3399, 0], ["Au", "4i", 0, 0, 0.3459], ["Au", "4j", 0.5, 0, 0.1847], ["Zn", "4h", 0, 0.2576, 0.5], ["Zn", "8k", 0.25, 0.25, 0.25]], "relaxed_in": "r²SCAN", "before_relaxation": {"source": "a calculated one from the Open Quantum Materials Database", "space_group": "Immm", "cell": {"a": 5.261, "b": 9.132, "c": 9.579}, "sites": [["La", "2a", 0, 0, 0], ["Au", "4g", 0, 0.3386, 0], ["Au", "4i", 0, 0, 0.3441], ["Au", "4j", 0.5, 0, 0.1827], ["Zn", "4h", 0, 0.2585, 0.5], ["Zn", "8k", 0.25, 0.25, 0.25]]}}, "notes_on_the_results": {"notes": ["The AuZn in the mixture lies 10 meV per atom below a measured form, which is in space group Pm-3m (COD 1510322).", "The relaxed crystal is itself among the listed phases, one from OQMD.", "No lower state came from starting with parallel spins."]}, "run_times": {"relaxation_and_ground_state": ["The learned potential PET-MAD, first guess at the structure, which DFT may not use (13 atoms): 13 s on 4 vCPUs (AMD EPYC).", "r²SCAN single point, 4 runs (13 atoms): from 17 s (45 k-points, spin-polarised) to 25 s (160 k-points, spin-polarised, light settings) on 4 vCPUs (AMD EPYC), summing to 84 s.", "r²SCAN single point (13 atoms, 500 k-points): 9 s on 16 vCPUs (AMD EPYC).", "r²SCAN relaxation (13 atoms, 160 k-points, 5 steps): 13 s on 16 vCPUs (AMD EPYC).", "r²SCAN single point with band energies (13 atoms, 256 k-points, bands at 228 k-points): 26 s on 16 vCPUs (AMD EPYC).", "r²SCAN single point with density of states (13 atoms, 108 k-points, 864-point k-mesh for the density of states): 15 s on 16 vCPUs (AMD EPYC).", "r²SCAN+SOC single point with density of states (13 atoms, 108 k-points, 864-point k-mesh for the density of states): 40 s on 16 vCPUs (AMD EPYC).", "Together these used 34 vCPU-minutes."]}}